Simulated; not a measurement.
{"formula": "CuP4Se4I", "space_group": "Cmce", "property": "effective masses", "method": {"name": "r²SCAN+rVV10 without spin–orbit coupling or phonons, as the bare bands' conductivity masses, averaged over each edge's carriers at 300 K", "program": "The DFT code and BoltzTraP2 26.3.1", "known_error": "In our tests against HSE06 with spin–orbit coupling, r²SCAN's mean masses were 8% off for the electrons of 12 semiconductors and 13% off for the holes of nine, which were mostly too light."}, "notes": ["The layers lie in the ac plane.", "A carrier's mass is the harmonic mean over directions.", "The distance to the next band is the least at one k-point, among the states within 0.1 eV of the edge.", "Spin–orbit coupling on its heavy atoms can change the masses markedly.", "Coordinates of k are in the reciprocal axes of the conventional cell.", "The remaining notes are on the crystal's structure and ground state.", "r²SCAN+rVV10 puts Cu's and Ag's filled d levels too high, so such a compound's gap is typically 0.6 to 1.1 eV too narrow, and can close."], "values": {"electron_mass_mₑ": 1.6, "electron_masses_by_direction_mₑ": {"along a": 1.0, "along b": 1.7, "along c": 3.0}, "electron_mass_within_layers_mₑ": 1.5, "electron_density_of_states_mass_mₑ": 3.4, "effective_density_of_conduction_states_at_300_K_per_cm3": 1.6e+20, "conduction_bottom_at": "near k = (0.67, 0, 0.5)", "distance_to_the_next_conduction_band_eV": 0.0, "hole_mass_mₑ": 1.1, "hole_masses_by_direction_mₑ": {"along c": 0.59, "along a": 1.2, "along b": 3.1}, "hole_mass_within_layers_mₑ": 0.8, "hole_density_of_states_mass_mₑ": 1.5, "effective_density_of_valence_states_at_300_K_per_cm3": 4.4e+19, "valence_top_at": "zone-boundary point k = (1, 0, 0)", "distance_to_the_next_valence_band_eV": 0.09}, "structure": {"cell": {"a": 14.77, "b": 11.986, "c": 12.325}, "sites": [["Cu", "8d", 0.0972, 0, 0], ["P", "16g", 0.1085, 0.1476, 0.2586], ["P", "16g", 0.1819, 0.0363, 0.1454], ["Se", "8e", 0.25, 0.4059, 0.25], ["Se", "8f", 0, 0.0226, 0.3102], ["Se", "16g", 0.2028, 0.1492, 0.4061], ["I", "8f", 0, 0.1817, 0.9781]], "relaxed_in": "r²SCAN+rVV10", "starting_structure": "a calculated one from the Materials Project"}, "ground_state": {"method": "r²SCAN+rVV10", "program": "dft", "energy_above_hull_meV_per_atom": 0, "magnetic_order": "none"}, "notes_on_the_results": {"notes": ["Two bands meet at the conduction bottom, to within 5 meV."]}, "run_times": {"this_property": ["r²SCAN+rVV10 single point with band energies, 7 runs (40 atoms, 8 k-points): from 11 s (bands at 2 k-points) to 4.5 min (bands at 320 k-points) on 16 vCPUs (AMD EPYC), summing to 13 min.", "BoltzTraP2, band interpolation and Boltzmann transport (40 atoms, 11 bands, 364 irreducible k-points): 6 s on 4 vCPUs (AMD EPYC).", "Together these used 3.4 vCPU-hours."]}}